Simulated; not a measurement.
{"formula": "YRh2Zn10", "space_group": "Fmmm", "property": "electric field gradients and quadrupole couplings", "method": {"name": "r²SCAN", "program": "dft", "known_error": "In our tests on 74 crystals, 83 quadrupole couplings of various elements lay typically 10% from the measured ones, and within 25% four times in five, though small ones can be far off."}, "notes": ["The gradients are for atoms at rest. Vzz is the tensor's principal value of largest size. A coupling is the size of eQVzz/h, for the isotope's tabulated quadrupole moment Q (Stone, IAEA, INDC(NDS)-0833, 2021). A site's number counts its element's sites in the structure's order."], "caution": "Some of these results are doubtful; see the notes after them.", "structure": {"cell": {"a": 5.369, "b": 12.264, "c": 12.169}, "sites": [["Y", "4a", 0, 0, 0], ["Rh", "8d", 0.25, 0, 0.25], ["Zn", "8e", 0.25, 0.25, 0], ["Zn", "16m", 0, 0.1087, 0.3905], ["Zn", "16m", 0, 0.1691, 0.1792]], "relaxed_in": "r²SCAN", "starting_structure": "a calculated one from the Alexandria database"}, "values": {"sites": {"Y": {"Vzz_1e21_V_per_m2": -6.47, "asymmetry": 0.01}, "Rh": {"Vzz_1e21_V_per_m2": -8.43, "asymmetry": 0.21}, "Zn1": {"Vzz_1e21_V_per_m2": -2.05, "asymmetry": 0.43, "Vzz_axis": "along b", "isotope": "67Zn", "quadrupole_coupling_size_MHz": 6.04, "highest_NQR_line_MHz": 1.75}, "Zn2": {"Vzz_1e21_V_per_m2": 4.55, "asymmetry": 0.98, "isotope": "67Zn", "quadrupole_coupling_size_MHz": 13.4, "highest_NQR_line_MHz": 3.56}, "Zn3": {"Vzz_1e21_V_per_m2": -4.21, "asymmetry": 0.09, "Vzz_axis": "towards a neighbouring Zn", "isotope": "67Zn", "quadrupole_coupling_size_MHz": 12.4, "highest_NQR_line_MHz": 3.72}}}, "ground_state": {"method": "r²SCAN", "program": "dft", "energy_above_hull_meV_per_atom": 96, "magnetic_order": "none"}, "notes_on_the_results": {"notes": ["At Y and Rh, a coarser mesh of k-points may change the gradient by up to a quarter, or by 0.04 × 10²¹ V/m² where it is small.", "Where the asymmetry is near 1, Vzz's sign and axis say little."]}, "run_times": {"this_property": ["r²SCAN single point with electric field gradients, 2 runs (13 atoms): 14 s (500 k-points) and 46 s (1,215 k-points) on 16 vCPUs."]}}